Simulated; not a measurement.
{"formula": "K2Mn2(P2O7)F2", "space_group": "Pbcn", "property": "a calculation that gave no result", "of": {"calculation": "magnetocrystalline anisotropy", "settings": {"functional": "r2SCAN", "self-consistent": false}}, "method": {"name": "magnetocrystalline anisotropy, for the crystal as relaxed in r²SCAN+U (U = 1.7 eV on Mn)", "program": "dft"}, "notes": ["The remaining notes are on the crystal's structure and ground state.", "In our tests on oxides of divalent Mn or Ni, the gap in r²SCAN with a U was mostly too narrow, by up to 1.8 eV.", "r²SCAN+U can choose the wrong magnetic order, or give one to a crystal that really has none."], "caution": "The crystal's structure or ground state is in some doubt; see the notes after the results.", "structure": {"cell": {"a": 6.903, "b": 11.308, "c": 10.636}, "sites": [["K", "8d", -0.0022, 0.3257, 0.0632], ["Mn", "4a", 0, 0, 0], ["Mn", "4c", 0, 0.8339, 0.25], ["P", "8d", 0.2156, 0.4219, 0.7499], ["O", "4c", 0, 0.5184, 0.25], ["O", "8d", 0.1738, 0.014, 0.8272], ["O", "8d", 0.1996, 0.3024, 0.8144], ["O", "8d", 0.2224, 0.0871, 0.1137], ["F", "8d", 0.1221, 0.1551, 0.5721]], "relaxed_in": "r²SCAN+U (U = 1.7 eV on Mn)", "starting_structure": "a measured one from the Crystallography Open Database"}, "ground_state": {"method": "r²SCAN+U", "program": "dft", "energy_above_hull_meV_per_atom": 0, "magnetic_order": "antiferromagnetic", "kind_of_order_is_decided_in_this_method": false}, "notes_on_the_results": {"notes": ["The anisotropy is not settled, since the spins' response to spin–orbit coupling comes out unstable. An unstable response may be the method's fault, or the calculated collinear order may be no minimum.", "The remaining notes are on the crystal's structure and ground state.", "The magnetic order is undecided, since the lowest states are too close to rank with confidence."]}, "run_times": {"this_calculation": ["r²SCAN single point with force-theorem magnetic anisotropy, stopped by an error, 3 runs (60 atoms, 18 k-points, spin-polarised): 2.5 to 10 min each on 16 vCPUs, summing to 15 min."]}}